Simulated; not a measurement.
{"series": "on Si(100)-(2×1), with one NH₂ and one H on each dimer, and every NH₂ on the same side of the row: a precursor of Zr binds at N–H and loses NMe₂ as HNMe₂", "what_changes": "the rest of the precursor", "about": "These values are gathered from the members' own records, and the series may have further members that aren't given here. A pair of members is compared in the methods that have both. The methods disagree on it if two put it in opposite orders, each by more than any stated margin, and it's otherwise too close to tell if one is within that margin. Signs are counted likewise. A percentage is null where the mean size is within the margin. Agreement between methods doesn't show that they're right.", "quantities": [{"quantity": "the barrier from the lowest earlier minimum on the surface to the saddle, in eV", "methods_and_checks": ["Plane-wave PAW DFT on slabs in VASP 6.6.1, with no zero-point terms. A learned potential proposed the structures, r²SCAN+rVV10 converged them, and any other method is a single point on those. This sort of step missed our check against measurements. Against 4 measured apparent activation energies, of silanes with silica's OH and of water with Al–CH₃, with zero-point terms added, r²SCAN+rVV10 was off by 0.27 eV on average (31% of their mean size), and too low in 2. On the same structures the error was 0.26 eV (30%) in HSE06-D3(BJ), 0.28 eV (33%) in rev-vdW-DF2, 0.48 eV (56%) in RPBE. Of 5 differences over 0.3 eV between those cases, r²SCAN+rVV10 had the right sign in 3, and was off by 0.45 eV (55%) on average. One reference was measured in supercritical CO₂, and one is our slope through two measured rates. No barrier of a metal precursor, or on a nitride, was checked. As a rough test of energies, one molecule's ligand exchanges in r²SCAN+rVV10 released this share of a whole cycle's measured heat, which includes the film's condensation: 72% for Al₂O₃. These checks, and any counts of repeated searches, are from calculations in our DFT code, another code. On our DFT code's structures for 81 cases, VASP's barriers and energies differed from that code's by a mean 0.016 eV in r²SCAN+rVV10 (1.4% of their mean size), by 0.009 eV or less in HSE06-D3(BJ) and RPBE (under 1%), and by 0.031 eV in rev-vdW-DF2 (3%). In the 38 quickest of 64 cases that were repeated whole, r²SCAN+rVV10's values differed by a median 0.013 eV (1%). But three of those searches ended with another path or site, and had values up to fourfold, or 1.5 eV, apart. RPBE has no dispersion term, so can put a state that dispersion binds, as it does a large adsorbed molecule, far too high. The methods' agreement is therefore also counted without it. A value “on a cluster” is a hybrid's on the slab, corrected to the named method on a cluster that is cut from it, and so isn't independent of that hybrid's."], "members": [{"member": "Zr(NMe₂)₄", "r²SCAN+rVV10": 0.42, "HSE06-D3(BJ)": 0.45, "rev-vdW-DF2": 0.42, "RPBE": 0.55, "ωB97M-V on a cluster": 0.56}, {"member": "ZrCp(NMe₂)₃", "r²SCAN+rVV10": 0.4, "HSE06-D3(BJ)": 0.48, "rev-vdW-DF2": 0.44, "RPBE": 1.28, "ωB97M-V on a cluster": 0.49}], "agreement": {"margin": 0.03, "all methods but RPBE and ωB97M-V on a cluster": {"on_each_member's_sign": {"agree": 2, "disagree": 0}, "on_each_pair's_order": {"agree": 0, "disagree": 0, "too_close_to_tell": 1}}, "all methods": {"on_each_member's_sign": {"agree": 2, "disagree": 0}, "on_each_pair's_order": {"agree": 0, "disagree": 1}}, "HSE06-D3(BJ) against r²SCAN+rVV10": {"on_each_member's_sign": {"agree": 2, "disagree": 0}, "on_each_pair's_order": {"agree": 0, "disagree": 0, "too_close_to_tell": 1}, "mean_difference": 0.055, "mean_absolute_difference_as_percent_of_the_mean_size": 13.4, "mean_absolute_difference_in_changes_between_members_as_percent_of_their_mean_size": null}, "rev-vdW-DF2 against r²SCAN+rVV10": {"on_each_member's_sign": {"agree": 2, "disagree": 0}, "on_each_pair's_order": {"agree": 0, "disagree": 0, "too_close_to_tell": 1}, "mean_difference": 0.02, "mean_absolute_difference_as_percent_of_the_mean_size": 4.9, "mean_absolute_difference_in_changes_between_members_as_percent_of_their_mean_size": null}, "RPBE against r²SCAN+rVV10": {"on_each_member's_sign": {"agree": 2, "disagree": 0}, "on_each_pair's_order": {"agree": 0, "disagree": 0, "too_close_to_tell": 1}, "mean_difference": 0.505, "mean_absolute_difference_as_percent_of_the_mean_size": 123.2, "mean_absolute_difference_in_changes_between_members_as_percent_of_their_mean_size": null}, "ωB97M-V on a cluster against r²SCAN+rVV10": {"on_each_member's_sign": {"agree": 2, "disagree": 0}, "on_each_pair's_order": {"agree": 0, "disagree": 0, "too_close_to_tell": 1}, "mean_difference": 0.115, "mean_absolute_difference_as_percent_of_the_mean_size": 28.0, "mean_absolute_difference_in_changes_between_members_as_percent_of_their_mean_size": null}}}, {"quantity": "the largest rise on the whole way from the reactants to the products, any desorption included, in eV", "methods_and_checks": ["Plane-wave PAW DFT on slabs in VASP 6.6.1, with no zero-point terms. A learned potential proposed the structures, r²SCAN+rVV10 converged them, and any other method is a single point on those. This sort of step missed our check against measurements. Against 4 measured apparent activation energies, of silanes with silica's OH and of water with Al–CH₃, with zero-point terms added, r²SCAN+rVV10 was off by 0.27 eV on average (31% of their mean size), and too low in 2. On the same structures the error was 0.26 eV (30%) in HSE06-D3(BJ), 0.28 eV (33%) in rev-vdW-DF2, 0.48 eV (56%) in RPBE. Of 5 differences over 0.3 eV between those cases, r²SCAN+rVV10 had the right sign in 3, and was off by 0.45 eV (55%) on average. One reference was measured in supercritical CO₂, and one is our slope through two measured rates. No barrier of a metal precursor, or on a nitride, was checked. As a rough test of energies, one molecule's ligand exchanges in r²SCAN+rVV10 released this share of a whole cycle's measured heat, which includes the film's condensation: 72% for Al₂O₃. These checks, and any counts of repeated searches, are from calculations in our DFT code, another code. On our DFT code's structures for 81 cases, VASP's barriers and energies differed from that code's by a mean 0.016 eV in r²SCAN+rVV10 (1.4% of their mean size), by 0.009 eV or less in HSE06-D3(BJ) and RPBE (under 1%), and by 0.031 eV in rev-vdW-DF2 (3%). In the 38 quickest of 64 cases that were repeated whole, r²SCAN+rVV10's values differed by a median 0.013 eV (1%). But three of those searches ended with another path or site, and had values up to fourfold, or 1.5 eV, apart. RPBE has no dispersion term, so can put a state that dispersion binds, as it does a large adsorbed molecule, far too high. The methods' agreement is therefore also counted without it. A value “on a cluster” is a hybrid's on the slab, corrected to the named method on a cluster that is cut from it, and so isn't independent of that hybrid's."], "members": [{"member": "Zr(NMe₂)₄", "r²SCAN+rVV10": 0.71, "HSE06-D3(BJ)": 0.57, "rev-vdW-DF2": 0.61, "RPBE": 1.26, "ωB97M-V on a cluster": 0.7}, {"member": "ZrCp(NMe₂)₃", "r²SCAN+rVV10": 0.4, "HSE06-D3(BJ)": 0.48, "rev-vdW-DF2": 0.44, "RPBE": 1.73, "ωB97M-V on a cluster": 0.49}], "agreement": {"margin": 0.03, "all methods but RPBE and ωB97M-V on a cluster": {"on_each_member's_sign": {"agree": 2, "disagree": 0}, "on_each_pair's_order": {"agree": 1, "disagree": 0}}, "all methods": {"on_each_member's_sign": {"agree": 2, "disagree": 0}, "on_each_pair's_order": {"agree": 0, "disagree": 1}}, "HSE06-D3(BJ) against r²SCAN+rVV10": {"on_each_member's_sign": {"agree": 2, "disagree": 0}, "on_each_pair's_order": {"agree": 1, "disagree": 0}, "mean_difference": -0.03, "mean_absolute_difference_as_percent_of_the_mean_size": 19.8, "mean_absolute_difference_in_changes_between_members_as_percent_of_their_mean_size": 71.0}, "rev-vdW-DF2 against r²SCAN+rVV10": {"on_each_member's_sign": {"agree": 2, "disagree": 0}, "on_each_pair's_order": {"agree": 1, "disagree": 0}, "mean_difference": -0.03, "mean_absolute_difference_as_percent_of_the_mean_size": 12.6, "mean_absolute_difference_in_changes_between_members_as_percent_of_their_mean_size": 45.2}, "RPBE against r²SCAN+rVV10": {"on_each_member's_sign": {"agree": 2, "disagree": 0}, "on_each_pair's_order": {"agree": 0, "disagree": 1}, "mean_difference": 0.94, "mean_absolute_difference_as_percent_of_the_mean_size": 169.4, "mean_absolute_difference_in_changes_between_members_as_percent_of_their_mean_size": 251.6}, "ωB97M-V on a cluster against r²SCAN+rVV10": {"on_each_member's_sign": {"agree": 2, "disagree": 0}, "on_each_pair's_order": {"agree": 1, "disagree": 0}, "mean_difference": 0.04, "mean_absolute_difference_as_percent_of_the_mean_size": 9.0, "mean_absolute_difference_in_changes_between_members_as_percent_of_their_mean_size": 32.3}}}, {"quantity": "the saddle's energy from the gas, in eV", "methods_and_checks": ["Plane-wave PAW DFT on slabs in VASP 6.6.1, with no zero-point terms. A learned potential proposed the structures, r²SCAN+rVV10 converged them, and any other method is a single point on those. This sort of step missed our check against measurements. Against 4 measured apparent activation energies, of silanes with silica's OH and of water with Al–CH₃, with zero-point terms added, r²SCAN+rVV10 was off by 0.27 eV on average (31% of their mean size), and too low in 2. On the same structures the error was 0.26 eV (30%) in HSE06-D3(BJ), 0.28 eV (33%) in rev-vdW-DF2, 0.48 eV (56%) in RPBE. Of 5 differences over 0.3 eV between those cases, r²SCAN+rVV10 had the right sign in 3, and was off by 0.45 eV (55%) on average. One reference was measured in supercritical CO₂, and one is our slope through two measured rates. No barrier of a metal precursor, or on a nitride, was checked. As a rough test of energies, one molecule's ligand exchanges in r²SCAN+rVV10 released this share of a whole cycle's measured heat, which includes the film's condensation: 72% for Al₂O₃. These checks, and any counts of repeated searches, are from calculations in our DFT code, another code. On our DFT code's structures for 81 cases, VASP's barriers and energies differed from that code's by a mean 0.016 eV in r²SCAN+rVV10 (1.4% of their mean size), by 0.009 eV or less in HSE06-D3(BJ) and RPBE (under 1%), and by 0.031 eV in rev-vdW-DF2 (3%). In the 38 quickest of 64 cases that were repeated whole, r²SCAN+rVV10's values differed by a median 0.013 eV (1%). But three of those searches ended with another path or site, and had values up to fourfold, or 1.5 eV, apart. RPBE has no dispersion term, so can put a state that dispersion binds, as it does a large adsorbed molecule, far too high. The methods' agreement is therefore also counted without it. A value “on a cluster” is a hybrid's on the slab, corrected to the named method on a cluster that is cut from it, and so isn't independent of that hybrid's."], "members": [{"member": "Zr(NMe₂)₄", "r²SCAN+rVV10": -0.58, "HSE06-D3(BJ)": -0.59, "rev-vdW-DF2": -0.51, "RPBE": 1.26, "ωB97M-V on a cluster": -0.52}, {"member": "ZrCp(NMe₂)₃", "r²SCAN+rVV10": -0.36, "HSE06-D3(BJ)": -0.33, "rev-vdW-DF2": -0.26, "RPBE": 1.73, "ωB97M-V on a cluster": -0.31}], "agreement": {"margin": 0.03, "all methods but RPBE and ωB97M-V on a cluster": {"on_each_member's_sign": {"agree": 2, "disagree": 0}, "on_each_pair's_order": {"agree": 1, "disagree": 0}}, "all methods": {"on_each_member's_sign": {"agree": 0, "disagree": 2}, "on_each_pair's_order": {"agree": 1, "disagree": 0}}, "HSE06-D3(BJ) against r²SCAN+rVV10": {"on_each_member's_sign": {"agree": 2, "disagree": 0}, "on_each_pair's_order": {"agree": 1, "disagree": 0}, "mean_difference": 0.01, "mean_absolute_difference_as_percent_of_the_mean_size": 4.3, "mean_absolute_difference_in_changes_between_members_as_percent_of_their_mean_size": 18.2}, "rev-vdW-DF2 against r²SCAN+rVV10": {"on_each_member's_sign": {"agree": 2, "disagree": 0}, "on_each_pair's_order": {"agree": 1, "disagree": 0}, "mean_difference": 0.085, "mean_absolute_difference_as_percent_of_the_mean_size": 18.1, "mean_absolute_difference_in_changes_between_members_as_percent_of_their_mean_size": 13.6}, "RPBE against r²SCAN+rVV10": {"on_each_member's_sign": {"agree": 0, "disagree": 2}, "on_each_pair's_order": {"agree": 1, "disagree": 0}, "mean_difference": 1.96, "mean_absolute_difference_as_percent_of_the_mean_size": 418.1, "mean_absolute_difference_in_changes_between_members_as_percent_of_their_mean_size": 113.6}, "ωB97M-V on a cluster against r²SCAN+rVV10": {"on_each_member's_sign": {"agree": 2, "disagree": 0}, "on_each_pair's_order": {"agree": 1, "disagree": 0}, "mean_difference": 0.055, "mean_absolute_difference_as_percent_of_the_mean_size": 11.7, "mean_absolute_difference_in_changes_between_members_as_percent_of_their_mean_size": 4.5}}}, {"quantity": "the adsorption energy, in eV", "methods_and_checks": ["Plane-wave PAW DFT on slabs in VASP 6.6.1, with no zero-point terms. A learned potential proposed the structures, r²SCAN+rVV10 converged them, and any other method is a single point on those. This sort of step missed our check against measurements. Against 4 measured apparent activation energies, of silanes with silica's OH and of water with Al–CH₃, with zero-point terms added, r²SCAN+rVV10 was off by 0.27 eV on average (31% of their mean size), and too low in 2. On the same structures the error was 0.26 eV (30%) in HSE06-D3(BJ), 0.28 eV (33%) in rev-vdW-DF2, 0.48 eV (56%) in RPBE. Of 5 differences over 0.3 eV between those cases, r²SCAN+rVV10 had the right sign in 3, and was off by 0.45 eV (55%) on average. One reference was measured in supercritical CO₂, and one is our slope through two measured rates. No barrier of a metal precursor, or on a nitride, was checked. As a rough test of energies, one molecule's ligand exchanges in r²SCAN+rVV10 released this share of a whole cycle's measured heat, which includes the film's condensation: 72% for Al₂O₃. These checks, and any counts of repeated searches, are from calculations in our DFT code, another code. On our DFT code's structures for 81 cases, VASP's barriers and energies differed from that code's by a mean 0.016 eV in r²SCAN+rVV10 (1.4% of their mean size), by 0.009 eV or less in HSE06-D3(BJ) and RPBE (under 1%), and by 0.031 eV in rev-vdW-DF2 (3%). In the 38 quickest of 64 cases that were repeated whole, r²SCAN+rVV10's values differed by a median 0.013 eV (1%). But three of those searches ended with another path or site, and had values up to fourfold, or 1.5 eV, apart. RPBE has no dispersion term, so can put a state that dispersion binds, as it does a large adsorbed molecule, far too high. The methods' agreement is therefore also counted without it. A value “on a cluster” is a hybrid's on the slab, corrected to the named method on a cluster that is cut from it, and so isn't independent of that hybrid's."], "members": [{"member": "Zr(NMe₂)₄", "r²SCAN+rVV10": -0.99, "HSE06-D3(BJ)": -1.04, "rev-vdW-DF2": -0.93, "RPBE": 0.7, "ωB97M-V on a cluster": -1.07}, {"member": "ZrCp(NMe₂)₃", "r²SCAN+rVV10": -0.76, "HSE06-D3(BJ)": -0.82, "rev-vdW-DF2": -0.7, "RPBE": 0.45, "ωB97M-V on a cluster": -0.8}], "agreement": {"margin": 0.03, "all methods but RPBE and ωB97M-V on a cluster": {"on_each_member's_sign": {"agree": 2, "disagree": 0}, "on_each_pair's_order": {"agree": 1, "disagree": 0}}, "all methods": {"on_each_member's_sign": {"agree": 0, "disagree": 2}, "on_each_pair's_order": {"agree": 0, "disagree": 1}}, "HSE06-D3(BJ) against r²SCAN+rVV10": {"on_each_member's_sign": {"agree": 2, "disagree": 0}, "on_each_pair's_order": {"agree": 1, "disagree": 0}, "mean_difference": -0.055, "mean_absolute_difference_as_percent_of_the_mean_size": 6.3, "mean_absolute_difference_in_changes_between_members_as_percent_of_their_mean_size": 4.3}, "rev-vdW-DF2 against r²SCAN+rVV10": {"on_each_member's_sign": {"agree": 2, "disagree": 0}, "on_each_pair's_order": {"agree": 1, "disagree": 0}, "mean_difference": 0.06, "mean_absolute_difference_as_percent_of_the_mean_size": 6.9, "mean_absolute_difference_in_changes_between_members_as_percent_of_their_mean_size": 0.0}, "RPBE against r²SCAN+rVV10": {"on_each_member's_sign": {"agree": 0, "disagree": 2}, "on_each_pair's_order": {"agree": 0, "disagree": 1}, "mean_difference": 1.45, "mean_absolute_difference_as_percent_of_the_mean_size": 165.7, "mean_absolute_difference_in_changes_between_members_as_percent_of_their_mean_size": 208.7}, "ωB97M-V on a cluster against r²SCAN+rVV10": {"on_each_member's_sign": {"agree": 2, "disagree": 0}, "on_each_pair's_order": {"agree": 1, "disagree": 0}, "mean_difference": -0.06, "mean_absolute_difference_as_percent_of_the_mean_size": 6.9, "mean_absolute_difference_in_changes_between_members_as_percent_of_their_mean_size": 17.4}}}, {"quantity": "the reaction energy, in eV", "methods_and_checks": ["Plane-wave PAW DFT on slabs in VASP 6.6.1, with no zero-point terms. A learned potential proposed the structures, r²SCAN+rVV10 converged them, and any other method is a single point on those. This sort of step missed our check against measurements. Against 4 measured apparent activation energies, of silanes with silica's OH and of water with Al–CH₃, with zero-point terms added, r²SCAN+rVV10 was off by 0.27 eV on average (31% of their mean size), and too low in 2. On the same structures the error was 0.26 eV (30%) in HSE06-D3(BJ), 0.28 eV (33%) in rev-vdW-DF2, 0.48 eV (56%) in RPBE. Of 5 differences over 0.3 eV between those cases, r²SCAN+rVV10 had the right sign in 3, and was off by 0.45 eV (55%) on average. One reference was measured in supercritical CO₂, and one is our slope through two measured rates. No barrier of a metal precursor, or on a nitride, was checked. As a rough test of energies, one molecule's ligand exchanges in r²SCAN+rVV10 released this share of a whole cycle's measured heat, which includes the film's condensation: 72% for Al₂O₃. These checks, and any counts of repeated searches, are from calculations in our DFT code, another code. On our DFT code's structures for 81 cases, VASP's barriers and energies differed from that code's by a mean 0.016 eV in r²SCAN+rVV10 (1.4% of their mean size), by 0.009 eV or less in HSE06-D3(BJ) and RPBE (under 1%), and by 0.031 eV in rev-vdW-DF2 (3%). In the 38 quickest of 64 cases that were repeated whole, r²SCAN+rVV10's values differed by a median 0.013 eV (1%). But three of those searches ended with another path or site, and had values up to fourfold, or 1.5 eV, apart. RPBE has no dispersion term, so can put a state that dispersion binds, as it does a large adsorbed molecule, far too high. The methods' agreement is therefore also counted without it. A value “on a cluster” is a hybrid's on the slab, corrected to the named method on a cluster that is cut from it, and so isn't independent of that hybrid's."], "members": [{"member": "Zr(NMe₂)₄", "r²SCAN+rVV10": -0.79, "HSE06-D3(BJ)": -0.91, "rev-vdW-DF2": -0.73, "RPBE": 0.19}, {"member": "ZrCp(NMe₂)₃", "r²SCAN+rVV10": -0.65, "HSE06-D3(BJ)": -0.79, "rev-vdW-DF2": -0.6, "RPBE": 0.21, "ωB97M-V on a cluster": -0.78}], "agreement": {"margin": 0.03, "all methods but RPBE and ωB97M-V on a cluster": {"on_each_member's_sign": {"agree": 2, "disagree": 0}, "on_each_pair's_order": {"agree": 1, "disagree": 0}}, "all methods": {"on_each_member's_sign": {"agree": 0, "disagree": 2}, "on_each_pair's_order": {"agree": 0, "disagree": 0, "too_close_to_tell": 1}}, "HSE06-D3(BJ) against r²SCAN+rVV10": {"on_each_member's_sign": {"agree": 2, "disagree": 0}, "on_each_pair's_order": {"agree": 1, "disagree": 0}, "mean_difference": -0.13, "mean_absolute_difference_as_percent_of_the_mean_size": 18.1, "mean_absolute_difference_in_changes_between_members_as_percent_of_their_mean_size": 14.3}, "rev-vdW-DF2 against r²SCAN+rVV10": {"on_each_member's_sign": {"agree": 2, "disagree": 0}, "on_each_pair's_order": {"agree": 1, "disagree": 0}, "mean_difference": 0.055, "mean_absolute_difference_as_percent_of_the_mean_size": 7.6, "mean_absolute_difference_in_changes_between_members_as_percent_of_their_mean_size": 7.1}, "RPBE against r²SCAN+rVV10": {"on_each_member's_sign": {"agree": 0, "disagree": 2}, "on_each_pair's_order": {"agree": 0, "disagree": 0, "too_close_to_tell": 1}, "mean_difference": 0.92, "mean_absolute_difference_as_percent_of_the_mean_size": 127.8, "mean_absolute_difference_in_changes_between_members_as_percent_of_their_mean_size": 85.7}}}]}